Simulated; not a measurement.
{"film": "amorphous In–Zn oxide (In:Zn = 2:1)", "defect": "one added H", "series": "Added H atoms in amorphous In–Zn oxide (In:Zn = 2:1), from site to site", "method": "Plane-wave PAW DFT in our DFT code, at the one k-point (¼, ¼, ¼) and at the film's own fixed lattice. r²SCAN found the structures, with the middle of a smooth cutoff at 330 eV in the searches and then at 540 eV. HSE06, DD-PBE0 and HISS are single points at those structures, at 510 eV. DD-PBE0 has 1/ε∞ = 0.246 of exact exchange, by the film's calculated ε∞, and HISS is a double range-separated hybrid. An even number of electrons was relaxed without spin, and then tested for a lower magnetic state in r²SCAN, but in the hybrids only at saddles with a narrow gap. \"HSE06, relaxed\" is no single point, but has each structure converged again in HSE06. At each charge DFT relaxed starting structures about the site, and for a full shell that stayed there a learned potential proposed more. The lowest form at the site was taken, which needn't be the lowest in the cell. Where hops were searched, it then settled, step by step, into any lower minimum that it reaches with its electrons kept, either over less than 0.2 eV or, if that minimum is no hop away, by a way no higher than its lowest hop. Values are for the settled form unless they say otherwise. H was searched throughout one sphere, of radius 3.5 Å about an O, so its forms lie at different places. At +1 it's a hydroxyl. At −1 it was searched as H⁻ on metal, and separately as a hydroxyl beside two electrons that metals trap within 4.2 Å of the H, and a level takes the lower of those in each method unless it says otherwise. That second search mostly began by drawing two metals together as the O between them made way. It had no learned potential, hops or settling, so how fast its form arises is unknown, and charge 0 wasn't started from it. A hop moves an O or H by over 1.5 Å to another site, or changes what an H is bonded to. It keeps any trapped electrons at every minimum and saddle on its way, and in r²SCAN has a barrier back of at least 0.15 eV. Its barrier is r²SCAN's highest saddle over the start, with no zero-point energy or correction for images. Where it has several, those within 0.1 eV of that one were tested too, and some lower ones, as where its prefactor is large. Its rate adds the waiting time over any of them that lengthens the wait by a quarter or more in some method. An untested one may still be the slowest. A rate is along that one way, and counts no time in any minimum but the start. A hop's end may fall further. A single hop may be undone, so these aren't the activation energies of diffusion. Climbing-image nudged elastic bands (NEBs) ran towards the likeliest neighbouring minima. A saddle was sought at each hump, and any that converged was relaxed down both sides, until saddles, or NEBs with no hump, joined the two ends, or a few rounds had run. The lowest hops found are given, with each sort of end in turn. Rates are from harmonic transition-state theory with quantum modes and no thermal expansion, times Skodje and Truhlar's tunnelling factor for a parabolic barrier. A prefactor is one saddle's rate divided by exp(−barrier/kT), so it includes the zero-point energy, which the barrier leaves out. Every method's rate has r²SCAN's prefactor, in which any other mode within 15 cm⁻¹ of zero counts as 15. The modes are the whole cell's, at the lower cutoff. Structures and charges are r²SCAN's. In, Ga and Zn count as bonded to O within 2.65, 2.35 and 2.5 Å, and to H within 2.45, 2.2 and 2.25. A bond to O is broken or made if it passes that by 0.15 Å on both sides. Coordinates are in Å from the O, the vacant site, the H or the middle of two H.", "film's_making": "The film is modelled by 8 cubic, periodic and stoichiometric cells of 168 atoms, with no surface and no hydrogen of their own. A learned potential cooled each from a melt, at 30 K/ps from 1,900 to 700 K, at no pressure. Most compositions were cooled more slowly, but those like this one then tend to crystallise. r²SCAN relaxed the cells to zero pressure, though a cube keeps a shear stress of about 1 GPa, and aged them: it put a vacancy (neutral, and +2) or a proton at each O, or a hydride beside each metal atom, relaxed, undid that and relaxed again, and kept any form that was over 0.04 eV lower with no O–O or metal–metal bond. A wider search can still find lower ones. A sputtered or ALD film isn't made so, and its structure may differ.", "known_errors": "At 34 sites r²SCAN's search was repeated with twice the effort and another seed. Of their 50 lowest barriers, 37 stayed within 0.05 eV. The rest moved by a median of 24%, and three several-fold, mostly as the defect began in another form. At the full cutoff and with opposite finite differences, 12 hops' r²SCAN prefactors moved by 0.08 of a decade (root mean square; 20%), but the harmonic approximation itself wasn't tested. Converged again in cells eight times as large, in r²SCAN at the lower cutoff, 61 barriers moved by 0.10 eV (root mean square; 12% of their mean), and most where the defect rearranges the film widely. Nine more had saddles whose filled level lay over r²SCAN's conduction edge or within 0.3 eV of it, and at least four of those ionised. Even with their electrons kept at the defect, the nine fell by 25% on average (17% in HSE06 at those structures), and two by over 75%. At the same structures, 31 r²SCAN barriers differed in VASP by 0.05 eV (root mean square; 6%). Against the RPA at the same structures, 36 barriers of defects with H were on average 12% lower in r²SCAN, and 7 to 8% in HSE06 and DD-PBE0, while HISS's scattered by 12%. For 24 of bare vacancies, the root mean square difference was 5% in HSE06 and DD-PBE0, 10% in r²SCAN and 14% in HISS. ", "lab_check": "We found no measurement of single hops in a film, or of H⁻'s, so only H⁺'s long-range diffusion was tested. For H⁺ in crystalline In₂O₃, HSE06's diffusivity at 450 °C was 6 times the measured one, within our bar of 30 times, but its activation energy was 44% (0.21 eV) too high, which misses our bar of 25%. In amorphous InGaZnO₄, HSE06's diffusivity (a geometric mean of eight cells) was off from four measured ones by a factor of 12 (from the logarithms' root mean square), within the bar of 30, being about 12 times too low at 100 °C and 19 times too high at 400. Its activation energy was 54% (0.44 eV) over the slope through those four, which misses the bar of 25%, and the other methods' were 46 to 68% over. The search was widened after the first comparison, in which HSE06 had a factor of 14 and 61%. The four are from one study, by way of a later paper's figure, of films rich in H whose ratio we took to be 1:1:1, and don't lie on one line: deuterium's slope up to 200 °C is 0.89 eV, and H's from 300 °C is 1.29. In crystalline ZnO, where we set no bar as measured slopes disagree, HSE06's diffusivity at 300 °C was about 85 times two measured ones, which traps may lower. Models of films' anneals and transistors' drift that were built on like calculations have missed their tests against measurements.", "cell": {"atoms": "In48 Zn24 O96", "side_Å": 13.0, "film's_density_g/cm³": 6.48}, "site": "cell 2, site 166, an O that was chosen at random, apart from its cell's others", "charges": [{"charge": "+1", "start": {"hydrogen_is": "a hydroxyl", "hydrogen": [{"nearest_O_Å": 0.997, "next_O_Å": 1.69, "between_those_O_Å": 2.65, "nearest_O's_metals": "In at 2.08 Å (5 O), In at 2.10 Å (5 O)", "Bader_charge_e": 0.63}]}, "search": "14 relaxations at neighbouring places, 27 NEBs and 28 saddles, after pooling with another search in this cell", "hops": [{"hop": "the proton moves to another O", "saddles_on_the_way": 5, "at_the_highest": "a rearrangement on the way", "H_moves_Å": [2.5], "film's_change": {"furthest_move": "Zn by 2.11 Å", "move_over_0.5_Å": "2 Zn, 1 In and 7 O", "bonds_broken": "3 In–O and 4 Zn–O", "bonds_made": "1 In–O and 5 Zn–O"}, "saddle": {"its_unstable_mode_moves_most": "H", "hydrogen": [{"nearest_O_Å": 0.991, "next_O_Å": 1.71, "between_those_O_Å": 2.58, "nearest_O's_metals": "In at 2.13 Å (6 O), In at 2.15 Å (4 O), Zn at 2.17 Å (4 O)", "Bader_charge_e": 0.62}], "atoms_within_3.5_Å_of_the_moving_H_xyz": "H 0.00 0.00 0.00; O -0.68 -0.46 -0.56; O 0.54 0.28 1.60; In -0.80 -2.08 0.85; Zn 0.06 2.07 1.24; In -0.35 -1.05 -2.57; O 1.06 -2.67 0.19; Zn -2.85 -0.45 -0.61; O 0.43 0.95 -2.99; O 0.19 3.18 -0.44; O -2.99 1.45 -0.95; In 2.58 0.96 2.11; O -2.72 -2.18 0.20", "imaginary_wavenumber_cm⁻¹": 51}, "end": {"hydrogen_is": "a hydroxyl", "hydrogen": [{"nearest_O_Å": 1.021, "next_O_Å": 1.54, "between_those_O_Å": 2.55, "nearest_O's_metals": "Zn at 1.93 Å (4 O), In at 2.26 Å (6 O), In at 2.27 Å (5 O)", "Bader_charge_e": 0.64}]}, "end_over_the_start_eV": {"r²SCAN": 0.37, "HSE06": 0.35, "DD-PBE0": 0.36, "HISS": 0.4}, "barrier_eV": {"r²SCAN": 0.73, "HSE06": 0.74, "DD-PBE0": 0.74, "HISS": 0.81, "HSE06, relaxed": 0.74}, "barrier's_range_across_methods": {"eV": 0.08, "percent_of_their_mean": 11}, "zero-point_change_eV": -0.04, "other_saddles_that_slow_it": [{"over_r²SCAN's_highest_eV": {"r²SCAN": -0.15, "HSE06": -0.2, "DD-PBE0": -0.2, "HISS": -0.28}, "imaginary_wavenumber_cm⁻¹": 92, "zero-point_change_eV": 0.0, "prefactor_THz": {"100 °C": 3.9, "250 °C": 4.6, "400 °C": 5.2}}], "rates": {"100 °C": {"prefactor_THz": 58.0, "log10_of_the_rate_per_second": {"r²SCAN": 3.9, "HSE06": 3.8, "DD-PBE0": 3.7, "HISS": 2.8, "HSE06, relaxed": 3.8}, "range_in_decades": 1.1, "H's_rate_over_D's": 1.0}, "250 °C": {"prefactor_THz": 54.0, "log10_of_the_rate_per_second": {"r²SCAN": 6.6, "HSE06": 6.6, "DD-PBE0": 6.5, "HISS": 5.9, "HSE06, relaxed": 6.6}, "range_in_decades": 0.7, "H's_rate_over_D's": 1.0}, "400 °C": {"prefactor_THz": 53.0, "log10_of_the_rate_per_second": {"r²SCAN": 8.0, "HSE06": 8.1, "DD-PBE0": 8.1, "HISS": 7.6, "HSE06, relaxed": 8.1}, "range_in_decades": 0.5, "H's_rate_over_D's": 1.0}}, "notes": ["At the end, relaxing in HSE06 led to another structure, with a move of 0.9 Å, so that has no value.", "Its rates, and H's over D's (in r²SCAN), count the other saddle given too, while the barrier and the prefactor beside them are those of r²SCAN's highest alone. A height over it is from single points at both saddles, as the search left them, with spin tested only at a narrow gap. Relaxed HSE06 takes HSE06's."]}, {"hop": "the proton moves to another O", "saddles_on_the_way": 5, "at_the_highest": "H turns on its O", "H_moves_Å": [4.03], "film's_change": {"furthest_move": "Zn by 2.10 Å", "move_over_0.5_Å": "4 Zn and 4 O", "bonds_broken": "3 In–O and 4 Zn–O", "bonds_made": "6 Zn–O"}, "saddle": {"its_unstable_mode_moves_most": "H", "hydrogen": [{"nearest_O_Å": 0.973, "next_O_Å": 2.46, "between_those_O_Å": 3.09, "nearest_O's_metals": "In at 2.27 Å (6 O), Zn at 2.33 Å (4 O), Zn at 2.38 Å (5 O), In at 2.41 Å (6 O)", "Bader_charge_e": 0.58}], "atoms_within_3.5_Å_of_the_moving_H_xyz": "H 0.00 0.00 0.00; O -0.46 0.85 -0.02; Zn -0.92 -0.01 2.09; O 2.27 -0.25 0.92; In -0.29 1.19 -2.26; O -1.54 -2.11 -0.11; O -0.39 -0.94 -2.53; O -0.26 -1.72 2.37; O 0.60 1.26 2.64; Zn -0.28 2.76 1.40; In -2.83 1.34 0.07; O 1.87 0.77 -2.46; In 1.77 -1.42 -2.44; In 2.49 1.76 1.49; O -2.41 1.07 2.21; In 1.79 -0.98 2.78; O -2.41 1.41 -2.10", "imaginary_wavenumber_cm⁻¹": 254}, "end": {"hydrogen_is": "a hydroxyl", "hydrogen": [{"nearest_O_Å": 1.0, "next_O_Å": 1.69, "between_those_O_Å": 2.67, "nearest_O's_metals": "Zn at 2.06 Å (4 O), Zn at 2.21 Å (5 O), In at 2.23 Å (6 O)", "Bader_charge_e": 0.61}]}, "end_over_the_start_eV": {"r²SCAN": 0.28, "HSE06": 0.19, "DD-PBE0": 0.2, "HISS": 0.2}, "barrier_eV": {"r²SCAN": 0.78, "HSE06": 0.71, "DD-PBE0": 0.72, "HISS": 0.71}, "barrier's_range_across_methods": {"eV": 0.07, "percent_of_their_mean": 10}, "zero-point_change_eV": -0.02, "other_saddles_that_slow_it": [{"over_r²SCAN's_highest_eV": {"r²SCAN": -0.2, "HSE06": -0.18, "DD-PBE0": -0.18, "HISS": -0.18}, "imaginary_wavenumber_cm⁻¹": 92, "zero-point_change_eV": 0.0, "prefactor_THz": {"100 °C": 3.9, "250 °C": 4.6, "400 °C": 5.2}}], "rates": {"100 °C": {"prefactor_THz": 110.0, "log10_of_the_rate_per_second": {"r²SCAN": 3.5, "HSE06": 4.4, "DD-PBE0": 4.3, "HISS": 4.4}, "range_in_decades": 1.0, "H's_rate_over_D's": 1.1}, "250 °C": {"prefactor_THz": 120.0, "log10_of_the_rate_per_second": {"r²SCAN": 6.5, "HSE06": 7.0, "DD-PBE0": 7.0, "HISS": 7.1}, "range_in_decades": 0.6, "H's_rate_over_D's": 1.1}, "400 °C": {"prefactor_THz": 130.0, "log10_of_the_rate_per_second": {"r²SCAN": 8.0, "HSE06": 8.4, "DD-PBE0": 8.4, "HISS": 8.5}, "range_in_decades": 0.5, "H's_rate_over_D's": 1.0}}, "notes": ["At the saddle, relaxing in HSE06 led to another structure, with a move of 0.8 Å, so that has no value.", "At the end, relaxing in HSE06 led to another structure, with a move of 0.8 Å, so that has no value.", "Its rates, and H's over D's (in r²SCAN), count the other saddle given too, while the barrier and the prefactor beside them are those of r²SCAN's highest alone. A height over it is from single points at both saddles, as the search left them, with spin tested only at a narrow gap."]}, {"hop": "the proton moves to another O", "saddles_on_the_way": 1, "H_moves_Å": [1.77], "film's_change": {"furthest_move": "Zn by 1.48 Å", "move_over_0.5_Å": "3 Zn and 1 O", "bonds_broken": "1 In–O and 3 Zn–O", "bonds_made": "4 Zn–O"}, "saddle": {"its_unstable_mode_moves_most": "H", "hydrogen": [{"nearest_O_Å": 1.225, "next_O_Å": 1.23, "between_those_O_Å": 2.38, "nearest_O's_metals": "Zn at 2.00 Å (4 O), In at 2.18 Å (5 O), In at 2.30 Å (6 O)", "Bader_charge_e": 0.58}], "atoms_within_3.5_Å_of_the_moving_H_xyz": "H 0.00 0.00 0.00; O -0.43 -0.08 -1.15; O 0.90 0.15 0.82; In 1.80 -0.56 -0.91; Zn -1.30 0.15 1.81; Zn -0.56 1.92 -1.08; O -1.16 1.92 0.79; O -0.68 -1.57 2.23; In -1.98 -1.55 -1.58; In 1.34 -1.00 2.49; O 2.48 1.46 -1.33; O 1.70 -2.75 -1.09; O -3.37 -0.09 -0.71", "imaginary_wavenumber_cm⁻¹": 1062}, "end": {"hydrogen_is": "a hydroxyl", "hydrogen": [{"nearest_O_Å": 0.974, "next_O_Å": 2.0, "between_those_O_Å": 2.78, "nearest_O's_metals": "Zn at 2.16 Å (4 O), In at 2.26 Å (6 O), In at 2.29 Å (5 O)", "Bader_charge_e": 0.55}]}, "end_over_the_start_eV": {"r²SCAN": 0.91, "HSE06": 0.94, "DD-PBE0": 0.94, "HISS": 1.06}, "barrier_eV": {"r²SCAN": 1.3, "HSE06": 1.33, "DD-PBE0": 1.33, "HISS": 1.48}, "barrier's_range_across_methods": {"eV": 0.18, "percent_of_their_mean": 13}, "zero-point_change_eV": -0.13, "rates": {"100 °C": {"prefactor_THz": 3800.0, "log10_of_the_rate_per_second": {"r²SCAN": -2.0, "HSE06": -2.3, "DD-PBE0": -2.4, "HISS": -4.5}, "range_in_decades": 2.5, "H's_rate_over_D's": 4.7}, "250 °C": {"prefactor_THz": 1000.0, "log10_of_the_rate_per_second": {"r²SCAN": 2.5, "HSE06": 2.2, "DD-PBE0": 2.2, "HISS": 0.7}, "range_in_decades": 1.8, "H's_rate_over_D's": 2.8}, "400 °C": {"prefactor_THz": 570.0, "log10_of_the_rate_per_second": {"r²SCAN": 5.0, "HSE06": 4.8, "DD-PBE0": 4.8, "HISS": 3.6}, "range_in_decades": 1.4, "H's_rate_over_D's": 2.2}}, "notes": ["At the saddle, relaxing in HSE06 led to another structure, with a move of 0.7 Å, so that has no value.", "At the end, relaxing in HSE06 led to another structure, with a move of 0.7 Å, so that has no value."]}, {"hop": "the proton moves to another O", "saddles_on_the_way": 1, "H_moves_Å": [3.13], "film's_change": {"furthest_move": "Zn by 1.97 Å", "move_over_0.5_Å": "1 Zn and 2 O", "bonds_broken": "2 Zn–O", "bonds_made": "3 Zn–O"}, "saddle": {"its_unstable_mode_moves_most": "H", "hydrogen": [{"nearest_O_Å": 1.185, "next_O_Å": 1.26, "between_those_O_Å": 2.31, "nearest_O's_metals": "In at 2.02 Å (5 O), In at 2.04 Å (5 O), Zn at 2.37 Å (4 O)", "Bader_charge_e": 0.59}], "atoms_within_3.5_Å_of_the_moving_H_xyz": "H 0.00 0.00 0.00; O 0.77 0.85 -0.30; O -0.69 -0.42 0.97; Zn -1.32 1.38 0.69; In 1.52 0.26 1.50; In 1.38 0.64 -2.21; O -0.57 1.22 -2.74; O 1.65 -1.55 -2.21; O 3.10 -0.85 0.77; O -1.14 3.10 -0.32; Zn 2.41 -2.24 -0.54; In -2.04 -2.04 1.72; O -1.32 -2.33 -2.24; In -1.98 -0.37 -2.86", "imaginary_wavenumber_cm⁻¹": 1075}, "end": {"hydrogen_is": "a hydroxyl", "hydrogen": [{"nearest_O_Å": 0.973, "next_O_Å": 2.55, "between_those_O_Å": 3.42, "nearest_O's_metals": "Zn at 2.22 Å (5 O), In at 2.33 Å (6 O), In at 2.38 Å (5 O)", "Bader_charge_e": 0.56}]}, "end_over_the_start_eV": {"r²SCAN": 0.28, "HSE06": 0.27, "DD-PBE0": 0.27, "HISS": 0.34, "HSE06, relaxed": 0.24}, "barrier_eV": {"r²SCAN": 1.39, "HSE06": 1.3, "DD-PBE0": 1.31, "HISS": 1.33, "HSE06, relaxed": 1.3}, "barrier's_range_across_methods": {"eV": 0.09, "percent_of_their_mean": 7}, "zero-point_change_eV": -0.09, "rates": {"100 °C": {"prefactor_THz": 1200.0, "log10_of_the_rate_per_second": {"r²SCAN": -3.8, "HSE06": -2.5, "DD-PBE0": -2.7, "HISS": -2.9, "HSE06, relaxed": -2.6}, "range_in_decades": 1.2, "H's_rate_over_D's": 4.6}, "250 °C": {"prefactor_THz": 390.0, "log10_of_the_rate_per_second": {"r²SCAN": 1.2, "HSE06": 2.0, "DD-PBE0": 1.9, "HISS": 1.8, "HSE06, relaxed": 2.0}, "range_in_decades": 0.9, "H's_rate_over_D's": 2.8}, "400 °C": {"prefactor_THz": 240.0, "log10_of_the_rate_per_second": {"r²SCAN": 3.9, "HSE06": 4.6, "DD-PBE0": 4.5, "HISS": 4.4, "HSE06, relaxed": 4.6}, "range_in_decades": 0.7, "H's_rate_over_D's": 2.2}}}, {"hop": "the proton moves to another O", "saddles_on_the_way": 4, "H_moves_Å": [3.27], "film's_change": {"furthest_move": "Zn by 2.16 Å", "move_over_0.5_Å": "4 Zn and 2 O", "bonds_broken": "5 Zn–O", "bonds_made": "7 Zn–O"}, "saddle": {"its_unstable_mode_moves_most": "H", "hydrogen": [{"nearest_O_Å": 1.187, "next_O_Å": 1.29, "between_those_O_Å": 2.47, "nearest_O's_metals": "In at 2.10 Å (5 O), Zn at 2.12 Å (4 O), In at 2.22 Å (6 O)", "Bader_charge_e": 0.6}], "atoms_within_3.5_Å_of_the_moving_H_xyz": "H 0.00 0.00 0.00; O 0.36 -0.91 -0.68; O -0.25 0.98 0.80; Zn 1.77 0.95 0.74; Zn -1.71 -1.37 -0.77; O -1.99 0.51 -1.29; In -0.66 2.35 -0.77; In 0.69 -2.37 0.79; O 2.00 -0.76 1.61; O 1.70 2.21 -0.72; In -2.08 1.24 1.90; O -1.26 -3.00 0.19; In 0.85 -1.83 -2.63; O -3.13 -0.40 1.12; Zn -1.26 0.47 -3.08; O -1.23 -1.52 -2.89", "imaginary_wavenumber_cm⁻¹": 983}, "end": {"hydrogen_is": "a hydroxyl", "hydrogen": [{"nearest_O_Å": 0.979, "next_O_Å": 2.08, "between_those_O_Å": 3.04, "nearest_O's_metals": "In at 2.18 Å (5 O), In at 2.26 Å (6 O)", "Bader_charge_e": 0.6}]}, "end_over_the_start_eV": {"r²SCAN": 0.18, "HSE06": 0.08, "DD-PBE0": 0.09, "HISS": 0.05, "HSE06, relaxed": 0.08}, "barrier_eV": {"r²SCAN": 1.54, "HSE06": 1.47, "DD-PBE0": 1.48, "HISS": 1.56, "HSE06, relaxed": 1.48}, "barrier's_range_across_methods": {"eV": 0.08, "percent_of_their_mean": 5}, "zero-point_change_eV": -0.15, "rates": {"100 °C": {"prefactor_THz": 18000.0, "log10_of_the_rate_per_second": {"r²SCAN": -4.6, "HSE06": -3.6, "DD-PBE0": -3.8, "HISS": -4.8, "HSE06, relaxed": -3.7}, "range_in_decades": 1.1, "H's_rate_over_D's": 4.7}, "250 °C": {"prefactor_THz": 5000.0, "log10_of_the_rate_per_second": {"r²SCAN": 0.8, "HSE06": 1.5, "DD-PBE0": 1.4, "HISS": 0.7, "HSE06, relaxed": 1.5}, "range_in_decades": 0.8, "H's_rate_over_D's": 2.9}, "400 °C": {"prefactor_THz": 2700.0, "log10_of_the_rate_per_second": {"r²SCAN": 3.9, "HSE06": 4.4, "DD-PBE0": 4.3, "HISS": 3.8, "HSE06, relaxed": 4.4}, "range_in_decades": 0.6, "H's_rate_over_D's": 2.3}}, "notes": ["Its prefactor is unusually large, as the modes are much softer at the saddle. The harmonic rate may be too high, or another of its saddles may limit it."]}]}, {"charge": "−1", "start": {"hydrogen_is": "H on metal", "hydrogen": [{"nearest_O_Å": 2.472, "its_metals": "Zn at 1.72 Å (3 O), In at 1.82 Å (4 O)", "Bader_charge_e": -0.42}]}, "search": "22 relaxations at neighbouring places, 20 NEBs and 22 saddles", "ionising": "It can give electrons to the conduction band, as it becomes a hydroxyl. In r²SCAN the lowest such way found has its top 0.68 eV over the start. That is only an upper bound, and has no rate, since the band lies well over its true edge at this k-point. That way is lower than any hop that was found at this charge, so in r²SCAN it would probably ionise first.", "hops": [{"hop": "from H on metal to a hydroxyl", "saddles_on_the_way": 2, "H_moves_Å": [2.28], "film's_change": {"furthest_move": "In by 1.22 Å", "move_over_0.5_Å": "1 In and 2 Zn", "bonds_broken": "3 In–O and 1 Zn–O", "bonds_made": "1 In–O and 3 Zn–O"}, "saddle": {"its_unstable_mode_moves_most": "H", "hydrogen": [{"nearest_O_Å": 1.578, "its_metals": "In at 1.74 Å (3 O), In at 2.45 Å (5 O)", "Bader_charge_e": -0.08}], "atoms_within_3.5_Å_of_the_moving_H_xyz": "H 0.00 0.00 0.00; O 0.65 -1.25 -0.71; In 0.86 1.45 -0.42; In -2.34 -0.37 -0.60; In 1.44 -1.94 1.07; O -2.49 0.45 1.35; O -0.52 -1.96 2.15; O -2.07 1.76 -1.21; O -1.62 -0.63 -2.59; O 0.75 1.36 -2.82; In -0.39 -2.41 -2.15; O 2.97 1.33 -0.32; O -2.01 -2.55 -0.67", "imaginary_wavenumber_cm⁻¹": 1032}, "end": {"hydrogen_is": "a hydroxyl", "hydrogen": [{"nearest_O_Å": 0.974, "next_O_Å": 2.72, "between_those_O_Å": 3.01, "nearest_O's_metals": "In at 2.14 Å (6 O), In at 2.18 Å (6 O)", "Bader_charge_e": 0.51}], "trapped_electrons": {"of_the_highest_filled_level": "In with 3 O has 31% (and gains 0.92 e)"}}, "end_over_the_start_eV": {"r²SCAN": -0.19, "HSE06": -0.26, "DD-PBE0": -0.25, "HISS": -0.05, "HSE06, relaxed": -0.26}, "barrier_eV": {"r²SCAN": 1.2, "HSE06": 1.3, "DD-PBE0": 1.3, "HISS": 1.61, "HSE06, relaxed": 1.29}, "barrier's_range_across_methods": {"eV": 0.4, "percent_of_their_mean": 30}, "zero-point_change_eV": -0.11, "rates": {"100 °C": {"prefactor_THz": 14000.0, "log10_of_the_rate_per_second": {"HSE06": -1.4, "DD-PBE0": -1.5, "HISS": -5.5, "HSE06, relaxed": -1.3}, "range_in_decades": 4.3, "H's_rate_over_D's": 2.6}, "250 °C": {"prefactor_THz": 6200.0, "log10_of_the_rate_per_second": {"HSE06": 3.3, "DD-PBE0": 3.2, "HISS": 0.3, "HSE06, relaxed": 3.4}, "range_in_decades": 3.0, "H's_rate_over_D's": 1.9}, "400 °C": {"prefactor_THz": 4500.0, "log10_of_the_rate_per_second": {"HSE06": 5.9, "DD-PBE0": 5.9, "HISS": 3.6, "HSE06, relaxed": 6.0}, "range_in_decades": 2.4, "H's_rate_over_D's": 1.7}}, "notes": ["At the saddle, in r²SCAN, the highest filled level lies over the conduction edge or within 0.3 eV of it, so in a larger cell the band may take its electrons.", "At the end, in r²SCAN, the highest filled level lies over the conduction edge or within 0.3 eV of it, so in a larger cell the band may take its electrons.", "Its prefactor is unusually large, as the modes are much softer at the saddle. The harmonic rate may be too high, or another of its saddles may limit it."]}, {"hop": "H moves among the metals", "saddles_on_the_way": 1, "H_moves_Å": [3.49], "film's_change": {"furthest_move": "Zn by 1.11 Å", "move_over_0.5_Å": "2 Zn and 3 O", "bonds_broken": "2 Zn–O", "bonds_made": "2 In–O and 2 Zn–O"}, "saddle": {"its_unstable_mode_moves_most": "H", "hydrogen": [{"nearest_O_Å": 2.044, "its_metals": "In at 1.90 Å (5 O), In at 1.94 Å (6 O), In at 2.04 Å (5 O)", "Bader_charge_e": -0.41}], "atoms_within_3.5_Å_of_the_moving_H_xyz": "H 0.00 0.00 0.00; In 1.89 -0.11 -0.11; In -0.56 -1.16 1.45; In -1.06 1.68 -0.45; O -2.03 -0.26 -0.04; O 1.00 2.00 0.12; O 1.23 -2.08 0.44; O 1.20 -0.61 -2.12; O 1.40 0.13 2.08; Zn 1.13 2.01 2.17; Zn -0.15 0.35 -3.19; O -1.15 1.87 -2.62; In -2.45 -1.77 -1.74", "imaginary_wavenumber_cm⁻¹": 88}, "end": {"hydrogen_is": "H on metal", "hydrogen": [{"nearest_O_Å": 2.092, "its_metals": "Zn at 1.78 Å (4 O), In at 1.85 Å (5 O), In at 2.16 Å (5 O)", "Bader_charge_e": -0.44}]}, "end_over_the_start_eV": {"r²SCAN": 1.29, "HSE06": 1.37, "DD-PBE0": 1.37, "HISS": 1.58, "HSE06, relaxed": 1.38}, "barrier_eV": {"r²SCAN": 1.48, "HSE06": 1.57, "DD-PBE0": 1.57, "HISS": 1.82, "HSE06, relaxed": 1.58}, "barrier's_range_across_methods": {"eV": 0.34, "percent_of_their_mean": 21}, "zero-point_change_eV": -0.04, "rates": {"100 °C": {"prefactor_THz": 18.0, "log10_of_the_rate_per_second": {"r²SCAN": -6.8, "HSE06": -8.0, "DD-PBE0": -8.0, "HISS": -11.4, "HSE06, relaxed": -8.1}, "range_in_decades": 4.6, "H's_rate_over_D's": 1.0}, "250 °C": {"prefactor_THz": 17.0, "log10_of_the_rate_per_second": {"r²SCAN": -1.1, "HSE06": -1.9, "DD-PBE0": -1.9, "HISS": -4.4, "HSE06, relaxed": -2.0}, "range_in_decades": 3.3, "H's_rate_over_D's": 1.0}, "400 °C": {"prefactor_THz": 16.0, "log10_of_the_rate_per_second": {"r²SCAN": 2.1, "HSE06": 1.4, "DD-PBE0": 1.4, "HISS": -0.5, "HSE06, relaxed": 1.4}, "range_in_decades": 2.5, "H's_rate_over_D's": 1.0}}}]}], "note_on_the_runs": "A run of rough relaxations has up to four, with the time of all and the steps of the longest.", "run_times": ["rough r²SCAN relaxations of a search, in our DFT code, 8 runs (169 atoms): 184 to 710 s each on 4 vCPUs (AMD EPYC, Intel Xeon).", "rough r²SCAN bands, with their saddles and descents, in our DFT code, 47 runs (169 atoms): 81 to 3,199 s each on 8 vCPUs (AMD EPYC, Intel Xeon).", "a rough r²SCAN saddle and its descents, in our DFT code, 4 runs (169 atoms): 366 to 625 s each on 4 vCPUs (AMD EPYC).", "r²SCAN saddle search and single point, in our DFT code, 8 runs (169 atoms): 192 to 517 s each on 8 vCPUs (AMD EPYC, AMD EPYC 9755, Intel Xeon).", "single points in HSE06, DD-PBE0, HISS, with the search for lower states, in our DFT code, 10 runs (169 atoms): 38 to 50 s each on one H100.", "HSE06 saddle search and single point, in our DFT code, 5 runs (169 atoms): 29 to 51 s each on one H100.", "r²SCAN relaxation and single point, in our DFT code, 7 runs (169 atoms): 179 to 291 s each on 8 vCPUs (AMD EPYC, AMD EPYC 9755).", "HSE06 relaxation and single point, in our DFT code, 5 runs (169 atoms): 22 to 43 s each on one H100.", "the whole cell's rough r²SCAN force constants, by finite differences, in our DFT code, 8 runs (169 atoms): 187 to 286 s each on one H100.", "rough r²SCAN relaxations of a search, in our DFT code, 2 runs (169 atoms): 288 to 411 s each on 8 vCPUs (AMD EPYC).", "single points in HSE06, DD-PBE0, HISS, with the search for lower states, in our DFT code, 4 runs (169 atoms): 42 to 116 s each on one H200.", "HSE06 saddle search and single point, in our DFT code, 2 runs (169 atoms): 27 to 30 s each on one H200.", "HSE06 relaxation and single point, in our DFT code, 2 runs (169 atoms): 22 to 43 s each on one H200.", "the whole cell's rough r²SCAN force constants, by finite differences, in our DFT code, 3 runs (169 atoms): 179 to 206 s each on one H200.", "single points in r²SCAN, HSE06, DD-PBE0, HISS, with the search for lower states, in our DFT code, 4 runs (169 atoms): 42 to 53 s each on one H100."]}